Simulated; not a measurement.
{"formula": "C12H16Cl2CuN4O2", "space_group": "P-1", "property": "relaxed structure and formation energy", "method": {"name": "r²SCAN+rVV10", "program": "dft", "known_error": "On molecular and organic crystals with hydrogen in our tests, none with a Hubbard U, it put 14 formation energies 0.1 eV per atom below their measured enthalpies, and made volumes 5% too small, on average. Its competing phases and elements may have used any of our builds. Put on one zero, their energies agreed within 0.13 meV per atom in nine of ten, but about one magnetic run in fifty ended in another state."}, "notes": ["The hull is built from a list of measured and predicted phases of these elements, in the same method. Most of those were relaxed by a learned potential and then loosely by DFT, which in a few left the potential's cell as it was.", "In our tests the cohesive energies of 22 transition metals missed by 0.4 eV per atom on average, and a compound carries its elements' errors in proportion.", "The formation energy leaves out zero-point energy, which matters with so much hydrogen.", "The cohesive energy is relative to free atoms, and not to free molecules.", "An organic compound can lie far above the hull and still keep, since its bonds change only over high barriers.", "The groups are judged by their atoms' distances, and leave out bonds to metals.", "A label such as N1 counts that element's sites, in the structure's order.", "The formation energy is relative to N₂ molecules, H₂ molecules, fcc Cu, graphite, O₂ molecules and Cl₂ molecules.", "Our list of phases has no other structure of this formula, so none was compared.", "r²SCAN binds monovalent Cu in halides too weakly against divalent Cu and the metal, by 0.3 to 0.5 eV for each Cu atom in our tests against measurement. So it makes the real CuCl, CuBr and CuI unstable, and halides with less Cu too stable.", "Its gap is called direct or indirect in the zone of the magnetic cell, which is twice as large as the crystal's primitive cell and folds its bands.", "Without a U, the gap in r²SCAN+rVV10 of a compound with moments on an open d shell can be several times too narrow.", "r²SCAN+rVV10 can choose the wrong magnetic order, or give one to a crystal that really has none."], "values": {"formation_energy_eV_per_atom": -0.212, "energy_above_hull_meV_per_atom": 253, "cohesive_energy_eV_per_atom": 4.58, "band_gap_eV": 1.5, "gap_is_direct": false, "least_direct_gap_eV": 1.54, "density_g_per_cm3": 1.79, "volume_Å3_per_atom": 9.61, "magnetic_order": "antiferromagnetic", "kind_of_order_is_decided_in_this_method": true, "net_moment_μB_per_formula_unit": 0.0, "covalent_groups_of_non_metals_per_formula_unit": {"C6H8N2O": 2}, "dimensions_of_bonding": 0, "is_polar": false, "nearest_neighbours_Å": {"H–C": 1.08, "N–C": 1.32, "C–O": 1.33, "N–Cu": 2.01, "Cu–Cl": 2.29}, "neighbours": {"N1": "2 C at 1.32 and 1.35 Å (119° apart) and 1 Cu at 2.01 Å", "N2": "2 C at 1.32 and 1.34 Å (116° apart)", "H1, H2, H3, H4, H5, H6, H7 and H8": "1 C at 1.08 to 1.09 Å", "Cu": "2 N at 2.01 Å (180° apart) and 4 Cl (2 at 2.29 and 2 at 2.95 Å) [CuN₂Cl₄ octahedron, uneven bonds]", "C1, C2 and C3": "1 H at 1.08 to 1.09 Å, 1 N at 1.32 to 1.35 Å and 1 C at 1.38 to 1.40 Å (N–C–C 120 to 122°)", "C4": "1 N at 1.32 Å, 1 O at 1.33 Å and 1 C at 1.40 Å", "C5": "2 H at 1.09 Å (108° apart), 1 O at 1.45 Å and 1 C at 1.50 Å (O–C–C 108°)", "C6": "3 H at 1.09 Å and 1 C at 1.50 Å", "O": "2 C at 1.33 and 1.45 Å (117° apart)", "Cl": "2 Cu at 2.29 and 2.95 Å (90° apart)"}, "shortest_distances_of_other_pairs_Å": {"Cu–C": 2.89, "Cu–Cu": 3.73}, "lowest_mixture_of_other_formulas": [{"formula": "NH4Cl", "space_group": "P-43m", "share_of_atoms": 0.324, "formation_energy_eV_per_atom": -0.706, "structure_is_from": "the Materials Project"}, {"formula": "C", "share_of_atoms": 0.311}, {"formula": "NH3·H2O", "space_group": "Pbca", "share_of_atoms": 0.189, "formation_energy_eV_per_atom": -0.675}, {"formula": "NH4CH2O2N", "space_group": "Ibam", "share_of_atoms": 0.149, "formation_energy_eV_per_atom": -0.731, "structure_is_from": "the Materials Project"}, {"formula": "Cu", "share_of_atoms": 0.027}], "energy_above_that_mixture_meV_per_atom": 253}, "measured": ["Measured at 123 K: a = 3.802 Å, b = 8.013 Å, c = 12.261 Å, α = 89.61°, β = 86.25° and γ = 86.62° (Herringer et al., Dalton transactions, 2010; COD 7024935). The relaxed volume is 4.4% smaller. In the measured cell, the relaxed fractional coordinates put every atom but H within 0.07 Å of its measured place, and every H within 0.22 Å. A measured place of H is often rough, above all where it was found with X-rays, which hardly see H and put it too near the atom that it is bonded to.", "Measured: volume 10.06 Å³/atom (123 K, diffraction)."], "structure": {"cell": {"a": 3.726, "b": 7.878, "c": 12.184, "alpha": 89.2, "beta": 85.2, "gamma": 86.1}, "sites": [["N", "2i", 0.0066, 0.1667, 0.8741], ["N", "2i", 0.0591, 0.6016, 0.2979], ["H", "2i", 0.0926, 0.5771, 0.8102], ["H", "2i", 0.0798, 0.6266, 0.5101], ["H", "2i", 0.1389, 1.015, 0.2315], ["H", "2i", 0.1504, 0.3671, 0.966], ["H", "2i", 0.2131, 0.8755, 0.6193], ["H", "2i", 0.3459, 0.1281, 0.4456], ["H", "2i", 0.5247, 0.7017, 0.6428], ["H", "2i", 0.4736, 0.3879, 0.5527], ["Cu", "1a", 0, 0, 0], ["C", "2i", 0.0392, 0.4447, 0.8001], ["C", "2i", 0.0717, 0.331, 0.8867], ["C", "2i", 0.0835, 0.8831, 0.2225], ["C", "2i", 0.1181, 0.7641, 0.3086], ["C", "2i", 0.3131, 0.699, 0.4856], ["C", "2i", 0.4337, 0.793, 0.581], ["O", "2i", 0.2177, 0.8237, 0.4026], ["Cl", "2i", 0.4279, 0.8233, 0.905]], "relaxed_in": "r²SCAN+rVV10", "before_relaxation": {"source": "a measured one from the Crystallography Open Database", "space_group": "P-1", "cell": {"a": 3.802, "b": 8.013, "c": 12.261, "alpha": 89.61, "beta": 86.25, "gamma": 86.62}, "sites": [["N", "2i", 0.0028, 0.166, 0.8749], ["N", "2i", 0.056, 0.6037, 0.2963], ["H", "2i", 0.0978, 0.5503, 0.8141], ["H", "2i", 0.1068, 0.6357, 0.5064], ["H", "2i", 0.1303, 0.9921, 0.2337], ["H", "2i", 0.1393, 0.3656, 0.9553], ["H", "2i", 0.2237, 0.8641, 0.6116], ["H", "2i", 0.3891, 0.1381, 0.4411], ["H", "2i", 0.4949, 0.7159, 0.6365], ["H", "2i", 0.4998, 0.3761, 0.5431], ["Cu", "1a", 0, 0, 0], ["C", "2i", 0.045, 0.4401, 0.8032], ["C", "2i", 0.0726, 0.3292, 0.8882], ["C", "2i", 0.0864, 0.8809, 0.2219], ["C", "2i", 0.1159, 0.7641, 0.3076], ["C", "2i", 0.3085, 0.7001, 0.4851], ["C", "2i", 0.4195, 0.794, 0.5817], ["O", "2i", 0.2161, 0.8233, 0.4021], ["Cl", "2i", 0.4182, 0.8298, 0.9059]]}}, "notes_on_the_results": {"notes": ["DFT reaches this structure both by itself and after a learned potential has taken the relaxation's first steps. No distortion of lower symmetry was looked for, except any that an order of spins or orbitals brings, so the crystal may be unstable against one.", "Through its 2 N and 4 Cl, Cu shares edges with 2 Cu. That count leaves out C and O.", "The strongest bonds, judged by their lengths, form separate CuC₁₂O₂N₄H₁₆Cl₂ groups, and the shortest contact between those is H–H at 2.14 Å. Between atoms other than H it is Cu–Cl at 2.95 Å."]}, "run_times": {"relaxation_and_ground_state": ["The learned potential PET-MAD, first guess at the structure, which DFT may not use (37 atoms): 30 s on 4 vCPUs (AMD EPYC).", "r²SCAN+rVV10 single point, 17 runs: from 5 s (37 atoms, 20 k-points, light settings) to 20 s (148 atoms, 6 k-points, spin-polarised, light settings) on 16 vCPUs, summing to 2.9 min.", "r²SCAN+rVV10 relaxation, 5 runs (spin-polarised): from 21 s (37 atoms, 144 k-points, 2 steps) to 47 s (37 atoms, 24 k-points, 14 steps) on 16 vCPUs (AMD EPYC), summing to 2.7 min.", "r²SCAN+rVV10 single point with band energies, 2 runs (74 atoms, 72 k-points, spin-polarised): 87 s (bands at 74 k-points) and 2.0 min (bands at 65 k-points) on 16 vCPUs (AMD EPYC).", "Together these used 2.5 vCPU-hours."]}}